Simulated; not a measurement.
{"fragment": "N2H4", "formula": "H4N2", "covered_by": "Cl*, 6 in the cell, or 6.0 a nm²", "face": "Rh(111)", "about": "Part of a network of reactions for the thermal atomic layer deposition of Rh on itself. The slab was cut from the crystal at rev-vdW-DF2's lattice (a = 3.811 Å), and is 6.6 Å thick, with its lowest 50% of atoms held. In rev-vdW-DF2's tests of this slab with Cl, CO and an adatom, a finer k-mesh than the energies' moved an energy of adsorption by up to 0.01 eV (0.6%), a wider cell (where the site was the same) by 0.04 eV (2.1%), and more held layers by 0.06 eV (3.0%), where the percentages are of those energies' mean size. The clean slab has no moment in rev-vdW-DF2, but r²SCAN+rVV10 has a magnetic state that is 3 meV an atom lower, which isn't used.", "method": "Plane-wave PAW DFT in our DFT code. rev-vdW-DF2 made the structures and vibrations, from starts that learned potentials proposed, and r²SCAN+rVV10, optB88-vdW and RPBE are single points on those structures. optB88-vdW is close kin to rev-vdW-DF2, so their agreement shows little. RPBE has no dispersion, so it binds large fragments too weakly, to the slab and to each other. A star marks what is adsorbed. Energies are electronic, with no zero-point energy unless they say so. PET-MAD ran with D3 dispersion. The slab is Rh64, with its lowest 32 atoms held, in a cell of 1.01 nm² by 22.5 Å, with a dipole correction. Its k-mesh is 2×2 shifted for structures and 3×3 shifted for energies, which are extrapolated from a Gaussian smearing of 0.2 eV. Each energy had a search for lower electronic states. rev-vdW-DF2's also tested for a magnet, and the other methods have spin only where it found one. In a bond or a structure the slab's atoms are marked (s) and the layer's (l), and z is from the slab's highest atom under the layer alone. Atoms count as bonded within 1.22 times the sum of their covalent radii plus 0.1 Å, and hollows of different stacking aren't told apart. Wavenumbers are with the slab held still, so by the reduced mass the stretch of a bond to one of its atoms is too low, by up to about half where that atom is much the lighter. The layer is held still too, so the stretch of a heavy atom's bond to one of its light atoms can be several times too low. The layer's copies are spectators, and whatever the equation names is added to them. Every structure has that same count, which stay whole on the slab but are arranged anew, and its energy is taken against the layer alone, as its own search arranged it, which needn't be the lowest way. What is added can squeeze the spectators into the rest of a small cell, which can cost more than on a wide face at this coverage. Only a metal atom that is added, bare or in a complex, may bond to spectators, and not if one of its ligands is their like. Any other bond to one counts as another species, and so as another step. Whether such a layer would form, or last at a process's temperature, isn't tested here.", "the_layer_alone_in_rev-vdW-DF2": {"copies_by_their_bonds": {"Cl to 3 Rh": 4, "Cl to 2 Rh": 2}}, "known_errors": ["Against 9 binding energies of H, O and small molecules on Ru, Rh and Ir, derived from measurements, the mean absolute error was 0.33 eV (29% of the mean size) in rev-vdW-DF2, 0.49 (43%) in r²SCAN+rVV10, 0.33 (29%) in optB88-vdW and 0.29 (25%) in RPBE. In rev-vdW-DF2, all of them were too strong. RPBE's error is mostly that of NH₃ and two alkanes, which it binds too weakly or not at all. In rev-vdW-DF2, 7 differences between them of over 0.2 eV (0.61 on average) were 25% off, and 100% had the right sign. So rev-vdW-DF2 missed our pass mark (0.2 eV and 25%, with differences under 50% off and 85% right in sign). Trends between faces are barely tested. No measured case had a halogen, a precursor or a large ligand, or was on Mo or a compound.", "That check is of clean faces. Among spectators only two values were checked, water's binding among O on Ru and CO's barrier to burning among O on Rh (with 0.44 of a layer, against the measured 0.5), and the mean absolute error was 0.18 eV (20% of the mean size) in rev-vdW-DF2, 0.33 (37%) in r²SCAN+rVV10, 0.18 (21%) in optB88-vdW and 0.27 (30%) in RPBE. These are too few for a pass.", "A lower arrangement may exist. A fragment that is no step's reactant has seldom had such a start.", "Of 161 random states and tops on covered faces, a search twice as long from another seed found one lower by over 0.1 eV for 29 (18%), by 1.12 eV at most, and only a higher one for 25. It found one for 1 of the 2 that had none.", "In 14 random cases with no spin in the narrower cells, VASP's r²SCAN+rVV10 gave the saddles' heights over their two ends within 0.008 eV of this program's on average (1.0% of their mean size), and 0.04 eV at worst."], "search": "The learned potential PET-MAD relaxed 72 starts, and then 48 changes to the lowest. Another learned potential relaxed the lowest again. DFT relaxed 5 of the proposed structures.", "reaction": "N2H4(g) → N2H4*", "its_energy_eV": {"covered": {"rev-vdW-DF2": -1.78, "r²SCAN+rVV10": -2.03, "optB88-vdW": -1.83, "RPBE": -0.72, "range": "1.31 eV, 82% of their mean size (0.25 eV without RPBE)", "signs": "agree"}, "clean": {"rev-vdW-DF2": -1.56, "r²SCAN+rVV10": -1.76, "optB88-vdW": -1.52, "RPBE": -0.6}}, "rise_from_the_clean_face_eV": {"rev-vdW-DF2": -0.22, "r²SCAN+rVV10": -0.26, "optB88-vdW": -0.31, "RPBE": -0.12, "range": "0.19 eV, 84% of their mean size (0.09 eV without RPBE)", "signs": "agree"}, "in_rev-vdW-DF2": {"bonded": "N to 1 Rh (×2)", "bonded_on_the_clean_face": "N to 1 Rh (×2)", "bonds_to_the_slab_Å": {"N1–Rh(s)": [2.13], "N4–Rh(s)": [2.12]}, "own_bonds_Å": {"N1–H2": 1.04, "N1–H3": 1.03, "N1–N4": 1.46, "N4–H5": 1.04, "N4–H6": 1.03}, "bader_charge_e": 0.36, "bader_charges_e": {"N1": -0.67, "H2": 0.43, "H3": 0.41, "N4": -0.66, "H5": 0.43, "H6": 0.41}, "work_function_eV": {"the_layer_alone": 5.45, "with_it": 4.87}, "wavenumbers_cm-1": "187 204 210 351 458 602 626 876 1104 1123 1142 1349 1479 1507 3189 3192 3322 3362", "to_the_nearest_spectators_Å": ["H5–Cl(l) 2.34", "H3–Cl(l) 2.54", "H2–Cl(l) 2.64"], "structure_Å": "N1 0.00 0.00 2.04; H2 -0.59 -0.70 2.52; H3 0.91 0.11 2.50; N4 -0.72 1.27 2.04; H5 -1.62 1.12 2.54; H6 -0.15 1.99 2.51; Rh(s) 0.21 -0.57 0.00; Rh(s) -1.10 1.70 0.00; Cl(l) -2.93 -0.80 2.34; Cl(l) 2.86 1.69 2.03; Cl(l) 0.18 -3.17 1.99"}, "run_times": ["a search for a fragment's layers with the learned potential PET-MAD (80 atoms): 1,320 s on 16 vCPUs (AMD EPYC).", "anneals by molecular dynamics, and relaxations with a learned potential, and not DFT (70 atoms): 82 s on one shared H100.", "relaxations with a learned potential, and not DFT, 2 runs (70 to 76 atoms): 1 to 2 s each on one shared H100.", "rev-vdW-DF2 relaxation of a slab in our DFT code, 9 runs (70 to 76 atoms): 43 to 217 s each on 16 vCPUs (AMD EPYC, Intel Xeon).", "rev-vdW-DF2 single point on a slab in our DFT code, with a search for lower electronic states, 3 runs (70 to 76 atoms): 22 to 260 s each on 16 vCPUs (AMD EPYC).", "a search for a fragment's poses with the learned potential PET-MAD (70 atoms): 148 s on 16 vCPUs (AMD EPYC).", "a search for a fragment's poses among spectators with the learned potential PET-MAD (76 atoms): 407 s on 16 vCPUs (AMD EPYC).", "r²SCAN+rVV10 single point on a slab in our DFT code, with a search for lower electronic states, 2 runs (70 to 76 atoms): 106 to 299 s each on 16 vCPUs (AMD EPYC, Intel Xeon).", "optB88-vdW single point on a slab in our DFT code, with a search for lower electronic states, 2 runs (70 to 76 atoms): 40 to 58 s each on 16 vCPUs (AMD EPYC).", "RPBE single point on a slab in our DFT code, with a search for lower electronic states, 2 runs (70 to 76 atoms): 27 to 31 s each on 16 vCPUs (AMD EPYC).", "rev-vdW-DF2 force constants of an adsorbate by finite differences in our DFT code (76 atoms): 719 s on 16 vCPUs (AMD EPYC)."]}